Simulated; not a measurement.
{"series": "Loss of L from PdL4 as a neutral molecule, in the gas", "what_changes": "the ligand L", "about": "These values are gathered from the members' own records, and the series may have further members that aren't given here. A pair of members is compared in the methods that have both. The methods disagree on it if two put it in opposite orders, each by more than any stated margin, and it's otherwise too close to tell if one is within that margin. Signs are counted likewise. A percentage is null where the mean size is within the margin. Agreement between methods doesn't show that they're right.", "quantities": [{"quantity": "the reaction's enthalpy at 298 K, in kJ/mol", "methods_and_checks": ["Single points, in Gaussian bases, on PBE0-D3(BJ) structures, with shared vibrational and spin–orbit terms. CCSD(T) is in a triple-zeta basis, with MP2's correction to quadruple zeta. A member may never have been made. The check that follows covers only the members that are marked as within it. On 25 measured binding enthalpies of neutral ligands (mostly CO on transition metals, and amines and ethers on group 13), ωB97M-V is off by a mean of 13 kJ/mol (12%), and misses the marks that were set beforehand."], "members": [{"member": "Pd(CO)4 (L = CO, carbonyl)", "ωB97M-V": 33.9, "PBE0-D3(BJ)": 46.4, "r²SCAN-D4": 58.8, "ωB97M(2)": 51.6, "CCSD(T)": 42.4}, {"member": "Pd(PF3)4 (L = PF3, trifluorophosphine)", "ωB97M-V": 78.8, "PBE0-D3(BJ)": 87.6, "r²SCAN-D4": 97.1, "ωB97M(2)": 92.5, "CCSD(T)": 86.5}, {"member": "Pd(PMe3)4 (L = PMe3, trimethylphosphine)", "ωB97M-V": 82.0, "PBE0-D3(BJ)": 91.5, "r²SCAN-D4": 86.1, "ωB97M(2)": 94.8}], "agreement": {"margin": 4.0, "all methods": {"on_each_member's_sign": {"agree": 3, "disagree": 0}, "on_each_pair's_order": {"agree": 2, "disagree": 0, "too_close_to_tell": 1}}, "PBE0-D3(BJ) against ωB97M-V": {"on_each_member's_sign": {"agree": 3, "disagree": 0}, "on_each_pair's_order": {"agree": 2, "disagree": 0, "too_close_to_tell": 1}, "mean_difference": 10.3, "mean_absolute_difference_as_percent_of_the_mean_size": 15.8, "mean_absolute_difference_in_changes_between_members_as_percent_of_their_mean_size": 7.7}, "r²SCAN-D4 against ωB97M-V": {"on_each_member's_sign": {"agree": 3, "disagree": 0}, "on_each_pair's_order": {"agree": 2, "disagree": 0, "too_close_to_tell": 1}, "mean_difference": 15.8, "mean_absolute_difference_as_percent_of_the_mean_size": 24.3, "mean_absolute_difference_in_changes_between_members_as_percent_of_their_mean_size": 43.2}, "ωB97M(2) against ωB97M-V": {"on_each_member's_sign": {"agree": 3, "disagree": 0}, "on_each_pair's_order": {"agree": 2, "disagree": 0, "too_close_to_tell": 1}, "mean_difference": 14.7, "mean_absolute_difference_as_percent_of_the_mean_size": 22.7, "mean_absolute_difference_in_changes_between_members_as_percent_of_their_mean_size": 10.2}, "CCSD(T) against ωB97M-V": {"on_each_member's_sign": {"agree": 2, "disagree": 0}, "on_each_pair's_order": {"agree": 1, "disagree": 0}, "mean_difference": 8.1, "mean_absolute_difference_as_percent_of_the_mean_size": 14.4, "mean_absolute_difference_in_changes_between_members_as_percent_of_their_mean_size": 1.8}}}, {"quantity": "the length of the bond that breaks, in Å", "methods_and_checks": ["Relaxed in PBE0-D3(BJ), in the DFT code. On 33 measured gas-phase bond lengths, PBE0-D3(BJ) is off by a mean of 0.009 Å (0.5%), and passes the marks that were set beforehand."], "members": [{"member": "Pd(CO)4 (L = CO, carbonyl)", "PBE0-D3(BJ)": 2.001}, {"member": "Pd(PF3)4 (L = PF3, trifluorophosphine)", "PBE0-D3(BJ)": 2.268}, {"member": "Pd(PMe3)4 (L = PMe3, trimethylphosphine)", "PBE0-D3(BJ)": 2.307}]}]}